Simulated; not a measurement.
{"formula": "LuNi2Ge2", "space_group": "I4/mmm", "property": "electron–phonon coupling and superconductivity", "method": {"name": "Harmonic phonons and their coupling to the electrons by linear response in r²SCAN, without spin–orbit coupling, and then the isotropic Eliashberg equations, with an assumed μ* of 0.13, the conventional value (arXiv:cond-mat/9604124), which we take at the phonons' root mean square energy", "program": "dft", "known_error": "In our tests on 39 superconductors it gave 0.3 to 5.5 times the measured transition temperature, and typically 1.3 times, on 20 its λ was typically 1.5 times the value inferred from experiment, and a few metals that hardly superconduct, or don't, got transitions of up to 12 K."}, "notes": ["The mesh of phonons stands for a supercell 11 Å wide. The electrons' smearing of 0.4 eV, with which the phonons were calculated, can hide a weak charge-density wave. For the sums over the Fermi surface, the phonons and their coupling were interpolated onto a much denser mesh.", "In our test, V and two compounds of Ni got three to five times their measured transitions, and other crystals that are rich in V, Cr or Ni may too.", "Our own script gets the gap at 0 K, which is Δ and not 2Δ, from the isotropic transition by Mitrović's fit, the coherence length from that gap, and the penetration depth from λ and the plasma energy, as means over directions for a crystal without defects."], "caution": "Some of these results are doubtful; see the notes after them.", "structure": {"cell": {"a": 3.99, "c": 9.678}, "sites": [["Lu", "2a", 0, 0, 0], ["Ni", "4d", 0, 0.5, 0.25], ["Ge", "4e", 0, 0, 0.3727]], "relaxed_in": "r²SCAN", "starting_structure": "a calculated one from the Materials Project"}, "values": {"electron_phonon_coupling_lambda": 0.47, "lambda_by_the_element_that_moves": {"Lu": 0.12, "Ni": 0.18, "Ge": 0.17}, "three_lowest_branches_share_of_lambda_percent": 43, "most_strongly_coupled_share_of_the_zone_that_gives_half_of_lambda_percent": 39, "superconducting_temperature_K": 0.67, "superconducting_temperature_at_other_mu_star_K": {"0.10": 1.2, "0.16": 0.32}, "superconducting_temperature_anisotropic_K": 0.78, "superconducting_temperature_by_mcmillans_formula_K": 0.78, "superconducting_temperature_by_allen_and_dynes_formula_K": 0.8, "superconducting_gap_meV": 0.1, "london_penetration_depth_nm": 48, "coherence_length_nm": 710, "sommerfeld_coefficient_with_phonon_enhancement_mJ_per_K2_per_mol_of_formula_units": 10, "states_of_both_spins_at_fermi_level_per_eV_per_atom": 0.58, "plasma_energy_eV": 5.0, "root_mean_square_fermi_speed_1e6_m_per_s": 0.51, "coupling_weighted_logarithmic_mean_phonon_energy_meV": 12, "coupling_weighted_root_mean_square_phonon_energy_meV": 16, "lambda_times_mean_square_phonon_energy_meV2": 130, "phonon_energy_below_which_half_of_lambda_lies_meV": 11, "highest_phonon_energy_meV": 35}, "ground_state": {"method": "r²SCAN", "program": "dft", "energy_above_hull_meV_per_atom": 0, "magnetic_order": "none"}, "notes_on_the_results": {"notes": ["The anisotropic transition temperature is from equations that let the gap vary over the Fermi surface, and follow the density of states away from the Fermi level. At a quarter of that temperature, the middle 90% of the states at the Fermi level have gaps of 0.075 to 0.151 meV, a spread of 69% of their mean. With a transition under 1 K, that spread is unsure, and isn't among the values.", "With an eighth of the points on the mesh for the Fermi surface, λ comes out within 1%, and the transition within 0.1 K. The full mesh's density of states is within 3% of the converged one. The phonons' own mesh wasn't refined. At q = (0.5, 0, 0.5) in the reciprocal axes of the cell that is given, where a distortion would double the primitive cell, the phonons are merely interpolated, so an instability there could be missed."]}, "run_times": {"this_property": ["r²SCAN single point, 2 runs (5 atoms): 7 s (128 k-points) and 16 s (1,125 k-points) on 4 vCPUs (Intel Xeon).", "r²SCAN relaxation (5 atoms, 512 k-points, 2 steps): 13 s on 4 vCPUs (Intel Xeon).", "r²SCAN DFPT electron–phonon coupling with its ground state, Boltzmann resistivity and Eliashberg equations (5 atoms, 432 k-points, 16-point q-mesh, 8,192-point fine k- and q-mesh): 88 min on 16 vCPUs (Intel Xeon).", "Together these used 23 vCPU-hours."]}}